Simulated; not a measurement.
{"material": "TiRhSi", "space_group": "Pnma (62)", "method": "Plane-wave PAW DFT in our DFT code, on a perfect, fully ordered crystal, which may really be disordered, or stable only at another pressure or temperature. The main method, r²SCAN, relaxed it at 0 K within its space group, and searched its primitive cell for a lower electronic or magnetic state. Its Fermi surface is in r²SCAN, PBEsol, LAK (the meta-GGA of Lebeda, Aschebrock and Kümmel), HSE06 and r²SCAN with spin–orbit coupling, all from that structure and any moments, with no further search. Spin–orbit coupling is left out unless it's named. The interpolated bands were cut into sheets at a row of energies, for a thermal mean at 295 K, and Chambers's formula was summed over the electrons' semiclassical orbits on them, without magnetic breakdown. Except in any section on phonons, the scattering isn't calculated. Every state is assumed to have either the same mean free path λ or the same relaxation time, whose size then cancels from the weak-field Hall coefficient.", "definitions": "The Hall tensor R is that of E = (R B) × J, and is negative for electrons. Its mean is a third of its trace. The Hall density is 1/|eR|, from that mean, and counts the carriers only for a single round pocket. ρλ is the resistivity times an equal path, and its mean is that of the mean conductivity. The Hall mobility is the size of the mean R over the mean resistivity, so in an anisotropic metal it mixes directions. It's left out where the anisotropy is extreme, or puts it above the mobility for every choice of axes. The ballistic conductance is per area of the named plane. x lies along a, y in the plane of a and b, and z at right angles to both.", "tests": "Our tests, as shares of a Hall tensor's largest component (or of 0.5e-10 m³/C, if that is more), for assumed scattering: in the main method, finer meshes and sheets moved about 4,000 metals' tensors at 0 K by a median 0.3%, about one in 100 by over 10%, and the worst by 56%. Our own sum over the triangles stands in for the orbits where the usual sheets failed, where ρλ differs over tenfold between directions, or where the tensors at 0 and 295 K lie very far apart. In PBEsol, VASP with BoltzTraP2 repeated 131 cells of up to 8 atoms within a median 2.5% for equal paths and 5% for equal times, though a tenth were over about 20% off, and the worst 73%. The finer settings moved the mean transverse magnetoresistance at 100 T nm by a median 0.3% of itself and up to 20%, where it's over 0.001%. HSE06's k-mesh is twice as coarse as the others', and neither it nor the phonons' meshes were tested.", "lab_check": "Our Hall coefficients missed their lab check, which was fixed beforehand for equal paths. In 15 nonmagnetic compounds at room temperature, two of them silicides and none an aluminide, the main method's differed from the measured ones by a median 59%, with one sign wrong, and 5 of 14 elements' signs were wrong too. For equal times the compounds' differed by 57%, with no sign wrong. With the phonons' own scattering they differed by 39%, with no sign wrong, in the 14 that gave a value. Most of the measurements are of films or were read off figures, and three doubtful ones were left out. Other studies of three of our worst misses, which we looked for only afterwards, differ from those used by up to tenfold and lie nearer to ours, so these figures may overstate our errors up to twofold.", "series": ["Crystals in Pnma with 4 Rh, 4 Si and 4 X in the primitive cell: Hall coefficients", "Crystals in Pnma with 4 Si, 4 Ti and 4 X in the primitive cell: Hall coefficients"], "doubts": ["Some of these results are doubtful; see the notes after them."], "with_the_phonons'_scattering": "Its phonons weren't calculated, so its stability is unchecked too.", "Hall_coefficient_at_295_K_for_assumed_scattering_1e-10_m3_C": {"r²SCAN": {"equal_mean_free_paths": {"field along a": -0.828, "field along b": 2.23, "field along c": 0.769, "mean": 0.724}, "equal_relaxation_times": {"field along a": 0.458, "field along b": 2.99, "field along c": 0.994, "mean": 1.48}}, "PBEsol": {"equal_mean_free_paths": {"field along a": -0.379, "field along b": 2.28, "field along c": 0.551, "mean": 0.819}, "equal_relaxation_times": {"field along a": 1.06, "field along b": 3.21, "field along c": 0.888, "mean": 1.72}}, "LAK": {"equal_mean_free_paths": {"field along a": -0.95, "field along b": 2.2, "field along c": 0.971, "mean": 0.741}, "equal_relaxation_times": {"field along a": 0.216, "field along b": 2.73, "field along c": 1.09, "mean": 1.34}}, "HSE06": {"equal_mean_free_paths": {"field along a": -1.41, "field along b": 2.35, "field along c": 0.646, "mean": 0.531}, "equal_relaxation_times": {"field along a": -0.465, "field along b": 2.61, "field along c": 0.432, "mean": 0.858}}, "r²SCAN with spin–orbit coupling": {"equal_mean_free_paths": {"field along a": -0.745, "field along b": 2.26, "field along c": 0.562, "mean": 0.692}, "equal_relaxation_times": {"field along a": 0.277, "field along b": 2.48, "field along c": 0.872, "mean": 1.21}}}, "its_mean_for_equal_paths": {"sign": "All 5 methods with a value have it positive, though they share that assumption.", "range_across_methods_1e-10_m3_C": 0.288, "as_percent_of_their_mean_size": 41.0}, "from_that_mean": {"r²SCAN": {"sign": "as of holes", "Hall_density_1e22_per_cm3": 8.62, "Hall_density_per_atom": 1.23, "Hall_mobility_for_each_nm_of_path_cm2_V_s": 0.472}, "PBEsol": {"sign": "as of holes", "Hall_density_1e22_per_cm3": 7.62, "Hall_density_per_atom": 1.09, "Hall_mobility_for_each_nm_of_path_cm2_V_s": 0.537}, "LAK": {"sign": "as of holes", "Hall_density_1e22_per_cm3": 8.42, "Hall_density_per_atom": 1.21, "Hall_mobility_for_each_nm_of_path_cm2_V_s": 0.479}, "HSE06": {"sign": "as of holes", "Hall_density_1e22_per_cm3": 11.8, "Hall_density_per_atom": 1.68, "Hall_mobility_for_each_nm_of_path_cm2_V_s": 0.341}, "r²SCAN with spin–orbit coupling": {"sign": "as of holes", "Hall_density_1e22_per_cm3": 9.02, "Hall_density_per_atom": 1.29, "Hall_mobility_for_each_nm_of_path_cm2_V_s": 0.436}}, "by_band_in_r²SCAN_for_equal_paths": {"about": "The bands near the Fermi level, upwards in energy, but for those with next to no part. Two that a screw axis sticks together on a face of the zone count as one.", "bands": [{"percent_of_the_conductivity": 53.5, "part_of_the_mean_Hall_coefficient_1e-10_m3_C": 2.61}, {"percent_of_the_conductivity": 46.5, "part_of_the_mean_Hall_coefficient_1e-10_m3_C": -1.89}]}, "magnetoresistance": {"about": "The rise of the resistivity in a field, in % and to no finer than 0.001, for equal paths. It depends only on the field times the path. A mean is over fields and currents along x, y and z. These values have no lab check.", "transverse_mean": {"r²SCAN": {"100 T nm": 1.3, "1000 T nm": 35.0}, "PBEsol": {"100 T nm": 1.3, "1000 T nm": 36.0}, "LAK": {"100 T nm": 1.3, "1000 T nm": 34.0}, "HSE06": {"100 T nm": 1.3, "1000 T nm": 32.0}, "r²SCAN with spin–orbit coupling": {"100 T nm": 1.8, "1000 T nm": 43.0}}, "longitudinal_mean": {"r²SCAN": {"100 T nm": 0.76, "1000 T nm": 17.0}, "PBEsol": {"100 T nm": 0.78, "1000 T nm": 17.0}, "LAK": {"100 T nm": 0.74, "1000 T nm": 17.0}, "HSE06": {"100 T nm": 0.71, "1000 T nm": 16.0}, "r²SCAN with spin–orbit coupling": {"100 T nm": 0.63, "1000 T nm": 14.0}}, "in_r²SCAN_at_100_T_nm": {"field along x": {"current along x": 1.1, "current along y": 1.5, "current along z": 1.1}, "field along y": {"current along x": 1.2, "current along y": 0.79, "current along z": 0.69}, "field along z": {"current along x": 1.9, "current along y": 1.2, "current along z": 0.35}}}, "Fermi_surface": {"r²SCAN": {"rho_lambda_1e-16_ohm_m2": {"along a": 21.3, "along b": 14.4, "along c": 12.7, "mean": 15.4}, "mean_speed_1e5_m_s": 2.24, "ballistic_conductance_1e15_S_m2": {"(001)": 0.528, "(100)": 0.405, "(010)": 0.513, "(110)": 0.476, "(101)": 0.482, "(011)": 0.522, "(111)": 0.489}}, "PBEsol": {"rho_lambda_1e-16_ohm_m2": {"along a": 20.9, "along b": 14.8, "along c": 12.3, "mean": 15.2}, "mean_speed_1e5_m_s": 2.12, "ballistic_conductance_1e15_S_m2": {"(001)": 0.542, "(100)": 0.411, "(010)": 0.504, "(110)": 0.471, "(101)": 0.489, "(011)": 0.521, "(111)": 0.489}}, "LAK": {"rho_lambda_1e-16_ohm_m2": {"along a": 21.0, "along b": 14.4, "along c": 12.9, "mean": 15.5}, "mean_speed_1e5_m_s": 2.25, "ballistic_conductance_1e15_S_m2": {"(001)": 0.518, "(100)": 0.407, "(010)": 0.511, "(110)": 0.475, "(101)": 0.481, "(011)": 0.518, "(111)": 0.487}}, "HSE06": {"rho_lambda_1e-16_ohm_m2": {"along a": 22.4, "along b": 14.3, "along c": 12.8, "mean": 15.6}, "mean_speed_1e5_m_s": 2.88, "ballistic_conductance_1e15_S_m2": {"(001)": 0.519, "(100)": 0.391, "(010)": 0.512, "(110)": 0.473, "(101)": 0.476, "(011)": 0.519, "(111)": 0.485}}, "r²SCAN with spin–orbit coupling": {"rho_lambda_1e-16_ohm_m2": {"along a": 21.8, "along b": 14.8, "along c": 13.2, "mean": 15.9}, "mean_speed_1e5_m_s": 2.18, "ballistic_conductance_1e15_S_m2": {"(001)": 0.509, "(100)": 0.39, "(010)": 0.497, "(110)": 0.462, "(101)": 0.467, "(011)": 0.506, "(111)": 0.474}}}, "at_0_K": {"Hall_coefficient_1e-10_m3_C": {"r²SCAN": {"equal_mean_free_paths": {"field along a": -1.19, "field along b": 2.38, "field along c": 1.52, "mean": 0.902}, "equal_relaxation_times": {"field along a": 0.323, "field along b": 3.24, "field along c": 1.05, "mean": 1.54}}}, "largest_change_of_a_component_with_finer_meshes_and_sheets_in_r²SCAN": {"equal_mean_free_paths": {"1e-10_m3_C": 0.023, "percent_of_the_largest_component": 1.0}, "equal_relaxation_times": {"1e-10_m3_C": 0.014, "percent_of_the_largest_component": 0.4}}}, "copper_calculated_likewise": {"Hall_coefficient_at_295_K_1e-10_m3_C": {"with_the_phonons'_scattering": {"r²SCAN": -0.399, "PBEsol": -0.389, "RPBE": -0.477}, "equal_mean_free_paths": {"r²SCAN": -0.357, "PBEsol": -0.358, "LAK": -0.35, "HSE06": -0.375}, "equal_relaxation_times": {"r²SCAN": -0.452, "PBEsol": -0.453, "LAK": -0.444, "HSE06": -0.472}}, "transverse_magnetoresistance_at_100_T_nm_percent": {"r²SCAN": 0.027, "PBEsol": 0.027, "LAK": 0.027, "HSE06": 0.028}}, "structure_in_r²SCAN": {"conventional_cell": {"lengths_A": [6.2544, 3.8051, 7.224], "angles_deg": [90.0, 90.0, 90.0]}, "primitive_vectors_A": [[6.2544, 0.0, 0.0], [0.0, 3.8051, 0.0], [0.0, 0.0, 7.224]], "fractional_sites": [["Ti", 0.0239, 0.25, 0.1832], ["Ti", 0.4761, 0.75, 0.6832], ["Ti", 0.9761, 0.75, 0.8168], ["Ti", 0.5239, 0.25, 0.3168], ["Rh", 0.1519, 0.25, 0.5644], ["Rh", 0.3481, 0.75, 0.0644], ["Rh", 0.8481, 0.75, 0.4356], ["Rh", 0.6519, 0.25, 0.9356], ["Si", 0.2693, 0.25, 0.8792], ["Si", 0.2307, 0.75, 0.3792], ["Si", 0.7307, 0.75, 0.1208], ["Si", 0.7693, 0.25, 0.6208]]}, "notes_on_the_results": {"doubts": ["In HSE06 the program warned of a possible lower state, with a gap or unpaired spins, though true metals can get that warning too. None was searched for.", "For a field along at least one axis, the Hall coefficient's sign depends on the scattering.", "In r²SCAN its bands' parts of the mean Hall coefficient for equal paths nearly cancel, so unequal scattering could change even its sign."]}, "run_times": ["r²SCAN relaxation of the crystal, with a search for lower electronic states, in our DFT code (12 atoms): 715 s on 32 vCPUs (Intel Xeon).", "r²SCAN Fermi sheets at 295 K, with their orbits in a magnetic field, in our DFT code (12 atoms): 824 s on 16 vCPUs (AMD EPYC 9755).", "r²SCAN Fermi sheets at 0 K, with their orbits in a magnetic field, in our DFT code, 2 runs (12 atoms): 28 to 181 s each on 16 vCPUs (AMD EPYC 9R45, Intel Xeon).", "PBEsol Fermi sheets at 295 K, with their orbits in a magnetic field, in our DFT code (12 atoms): 145 s on 16 vCPUs (AMD EPYC).", "LAK Fermi sheets at 295 K, with their orbits in a magnetic field, in our DFT code (12 atoms): 356 s on 16 vCPUs (Intel Xeon).", "HSE06 Fermi sheets at 295 K, with their orbits in a magnetic field, in our DFT code (12 atoms): 240 s on 16 vCPUs (Intel Xeon).", "r²SCAN with spin–orbit coupling Fermi sheets at 295 K, with their orbits in a magnetic field, in our DFT code (12 atoms): 443 s on 16 vCPUs (Intel Xeon)."]}